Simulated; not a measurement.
{"formula": "MgBe2Te3", "space_group": "Cc", "property": "point defect", "of": {"defect": "interstitial Be"}, "method": {"name": "HSE06 supercell at one k-point, with the atoms held where r²SCAN+rVV10 left them after a search in PBEsol, and corrected for its size", "program": "VASP 6.6.1, with our DFT code for the band gap and the permittivities, and pydefect 0.10.1 for the correction"}, "notes": ["Charges from +2 to −4 were calculated, in a supercell of 48 atoms whose images lie 11.0 Å apart. There, at one mean-value k-point, away from Γ, VASP relaxed 15 defect structures with PBEsol, and then, with r²SCAN+rVV10, the best at each charge that the defect held. A relaxation stops, often at its first step in the second functional, once it is predicted to gain under 4 meV more in the first or 8 meV in the second, and that gain is counted. One that runs out of steps may have up to 50 meV left. The size correction (after Kumagai and Oba) uses a static permittivity of 8.2 to 8.3 by axis.", "Only its likeliest places were calculated, so a lower one may have been missed. Only the nearest neighbours are listed, so longer bonds may be left out.", "The remaining notes are on the crystal's structure and ground state.", "The gap in r²SCAN+rVV10 is typically 20 to 30% too narrow, by our tests.", "With spin–orbit coupling a gap in r²SCAN+rVV10 is usually too narrow, so it needn't be nearer the real one than the gap without."], "caution": "Some of these results are doubtful; see the notes after them.", "values": {"host_band_gap_eV": 2.76, "stable_charges": [2, 0, -2], "further_charges_may_be_stable": true, "transition_levels": [{"charges": "+2/0", "above_valence_band_eV": 1.74, "below_conduction_band_eV": 1.02}, {"charges": "0/-2", "above_valence_band_eV": 2.15, "below_conduction_band_eV": 0.61}]}, "structure": {"cell": {"a": 7.219, "b": 12.614, "c": 7.152, "beta": 108.58}, "sites": [["Mg", "4a", 0, 0.0862, 0], ["Be", "4a", 0.0011, 0.4165, 0.9937], ["Be", "4a", 0.497, 0.2427, 0.9929], ["Te", "4a", 0.3554, 0.3986, 0.0976], ["Te", "4a", 0.3602, 0.233, 0.6262], ["Te", "4a", 0.4034, 0.08, 0.1295]], "relaxed_in": "r²SCAN+rVV10", "starting_structure": "a calculated one from the Alexandria database"}, "ground_state": {"method": "r²SCAN+rVV10", "program": "our DFT code", "energy_above_hull_meV_per_atom": 45, "magnetic_order": "none"}, "notes_on_the_results": {"notes": ["VASP then ran HSE06 on five of the defect's structures and on the perfect cell, with the atoms held. Those are the states that were stable in r²SCAN or might become so, and the hybrid hasn't tested any other charge. The valence-band top is the perfect cell's highest level, moved by r²SCAN's step from its k-point to the true top, and the gap of 2.8 eV is HSE06's by our DFT code. These values leave out spin–orbit coupling, which narrows the ground state's gap by 0.26 eV.", "As the Fermi level rises through the gap, the defect's charge goes from +2 to 0, then −2. (+2/0) lies 1.74 eV above the valence-band top and 1.02 eV below the conduction-band bottom. It takes more than one electron at once, but there the charge +1 lies 0.09 eV higher, so near that a negative U isn't shown. (0/−2) lies 2.15 eV above the valence-band top and 0.61 eV below the conduction-band bottom. It takes more than one electron at once (negative U), and there the charge −1 lies 0.30 eV higher.", "Counting from the valence-band top, the study from r²SCAN+rVV10's energies, in the same gap, has (+2/0) at 1.73 eV; (0/−2) at 2.17 eV.", "At a charge of +2, it has 4 Te at 2.50 to 2.56 Å, 2 Be at 2.93 to 2.96 Å and 1 Mg at 3.05 Å. At a charge of 0, it has 2 Be at 2.19 to 2.58 Å, 2 Te at 2.41 to 2.63 Å and 1 Mg at 2.68 Å, and one Be atom has moved 0.7 Å towards it. At a charge of −2, it has 2 Be at 2.06 to 2.08 Å, 1 Te at 2.43 Å and 2 Mg at 2.62 to 2.77 Å, and one Mg atom has moved 1.6 Å towards it.", "At a charge of −2 the defect has more electrons than its kind usually holds. The extra electrons may be trapped on the host's atoms beside it, and no run shows whether they would be lower if trapped far away.", "HSE06 often makes so wide a gap too narrow, by a few tenths of an eV or, in the widest, by over 2 eV, so levels may lie further from one edge or both than is given, and one just inside the true gap may be missed."], "on_the_method": {"known_error": "This sort of defect wasn't checked systematically, but donors' levels deeper than 0.1 eV were 0.3 eV from measured ones on average, and anion vacancies' 0.5 eV."}}, "run_times": {"this_property": ["Our DFT code, r²SCAN single point, 2 runs (12 atoms): 15 s (36 k-points) and 30 s (135 k-points) on 4 vCPUs (AMD EPYC).", "Our DFT code, r²SCAN single point with band energies (12 atoms, 36 k-points, bands at 79 k-points): 15 s on 16 vCPUs (AMD EPYC).", "Our DFT code, r²SCAN single point with band energies, 2 runs (12 atoms, 36 k-points): 17 s (bands at 8 k-points) and 21 s (bands at 20 k-points) on 4 vCPUs (AMD EPYC).", "Our DFT code, HSE06 single point with band energies (12 atoms, 36 k-points, bands at 1 k-point): 4.2 min on 16 vCPUs (Intel Xeon).", "Our DFT code, r²SCAN single point with band energies (12 atoms, 4×4×4 k-mesh, bands at 4 k-points): 16 s on 4 vCPUs (Intel Xeon 6975P-C).", "Our DFT code, r²SCAN DFPT Γ-point phonons, permittivity and Born charges with their ground state (12 atoms, 60 k-points, further k-points of its own for the field's response): 6.7 min on 4 vCPUs (Intel Xeon Platinum 8488C).", "pydefect, finite-size charge corrections, 23 runs: 2 to 3 s each on 4 vCPUs (AMD EPYC), summing to 48 s.", "Its runs, timed or not, include those on the perfect crystal, and the semilocal search for the defect's structures."]}}